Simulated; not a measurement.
{"formula": "Sc8MnGa2", "space_group": "Immm", "property": "relaxed structure and formation energy", "method": {"name": "r²SCAN", "program": "dft", "known_error": "On magnetic metals in our tests, it missed measured formation enthalpies by 0.08 eV per atom and volumes by 2% on average. Its competing phases and elements may have used any of our builds. Put on one zero, their energies agreed within 0.13 meV per atom in nine of ten, but about one magnetic run in fifty ended in another state."}, "notes": ["A learned potential took the relaxation's first steps, and DFT finished it. No distortion of lower symmetry was looked for, except any that an order of spins or orbitals brings, so the crystal may be unstable against one.", "The hull is built from a list of measured and predicted phases of these elements, in the same method. Most of those were relaxed by a learned potential and then loosely by DFT, which in a few left the potential's cell as it was.", "In our tests the cohesive energies of 22 transition metals missed by 0.4 eV per atom on average, and a compound carries its elements' errors in proportion.", "The states at the Fermi level are averaged over about 0.1 eV.", "A label such as Sc1 counts that element's sites, in the structure's order.", "The formation energy is relative to hcp Sc (ferromagnetic in r²SCAN, unlike the real metal; the moments lower that metal by about 40 meV per Sc atom), antiferromagnetic δ-Mn (lower in r²SCAN than its usual form) and α-Ga.", "Our list of phases has no other structure of this formula, so none was compared.", "r²SCAN can give a metal moments that are too large, or that the real one lacks, and can choose the wrong order."], "caution": "Some of these results are doubtful; see the notes after them.", "structure": {"cell": {"a": 4.616, "b": 7.432, "c": 13.854}, "sites": [["Sc", "4g", 0, 0.297, 0], ["Sc", "4i", 0, 0, 0.1475], ["Sc", "8l", 0, 0.2179, 0.3484], ["Mn", "2b", 0, 0.5, 0.5], ["Ga", "4j", 0.5, 0, 0.3056]], "relaxed_in": "r²SCAN", "before_relaxation": {"source": "a calculated one from the Alexandria database", "space_group": "Immm", "cell": {"a": 4.995, "b": 6.325, "c": 14.395}, "sites": [["Sc", "4g", 0, 0.2444, 0], ["Sc", "4i", 0, 0, 0.1921], ["Sc", "8l", 0, 0.2386, 0.3745], ["Mn", "2b", 0, 0.5, 0.5], ["Ga", "4j", 0.5, 0, 0.315]]}}, "values": {"formation_energy_eV_per_atom": -0.253, "energy_above_hull_meV_per_atom": 62, "cohesive_energy_eV_per_atom": 3.99, "band_gap_eV": 0.0, "states_at_fermi_level_per_eV_per_atom": 0.56, "unenhanced_sommerfeld_coefficient_mJ_per_K2_per_mol_of_atoms": 1.32, "density_g_per_cm3": 3.87, "volume_Å3_per_atom": 21.6, "magnetic_order": "antiferromagnetic", "kind_of_order_is_decided_in_this_method": true, "net_moment_μB_per_formula_unit": 0.0, "dimensions_of_bonding": 3, "is_polar": false, "nearest_neighbours_Å": {"Sc–Ga": 2.88, "Sc–Mn": 2.97, "Sc–Sc": 3.01}, "neighbours": {"Sc1": "7 Sc (2 at 3.01, 1 at 3.02 and 4 at 3.12 Å), 2 Ga at 3.09 Å and 2 Mn at 3.19 Å", "Sc2": "8 Sc (2 at 3.01, 4 at 3.12 and 2 at 3.22 Å), 2 Mn at 3.08 Å and 2 Ga at 3.18 Å [distorted cuboctahedron]", "Sc3": "3 Ga (2 at 2.88 and 1 at 2.99 Å), 1 Mn at 2.97 Å and 8 Sc at 3.12 to 3.60 Å", "Mn": "12 Sc (4 at 2.97, 4 at 3.08 and 4 at 3.19 Å) [cuboctahedron]", "Ga": "10 Sc at 2.88 to 3.18 Å"}, "lowest_mixture_of_other_formulas": [{"formula": "Sc2Ga", "space_group": "P6_3/mmc", "share_of_atoms": 0.545, "formation_energy_eV_per_atom": -0.543, "structure_is_by_analogy": true}, {"formula": "Sc", "share_of_atoms": 0.318}, {"formula": "ScMn2", "space_group": "Fd-3m", "share_of_atoms": 0.136, "formation_energy_eV_per_atom": -0.138, "structure_is_by_analogy": true}], "energy_above_that_mixture_meV_per_atom": 62}, "notes_on_the_results": {"notes": ["The crystal's relaxation moved far from the starting structure."]}, "run_times": {"relaxation_and_ground_state": ["The learned potential PET-OMat, first guess at the structure, which DFT may not use (11 atoms): 8 s on 4 vCPUs (Intel Xeon).", "r²SCAN single point, 3 runs (11 atoms, spin-polarised): from 43 s (135 k-points, light settings) to 87 s (144 k-points, light settings) on 4 vCPUs (AMD EPYC), summing to 2.9 min.", "r²SCAN single point, 2 runs (spin-polarised, light settings): 35 s (11 atoms, 240 k-points) and 65 s (22 atoms, 120 k-points) on 16 vCPUs (AMD EPYC).", "r²SCAN relaxation, 3 runs (spin-polarised): from 15 s (11 atoms, 160 k-points, 2 steps) to 79 s (11 atoms, 200 k-points, 15 steps) on 16 vCPUs (AMD EPYC), summing to 2.1 min.", "r²SCAN single point, 2 runs (11 atoms, spin-polarised, light settings): 22 s (135 k-points) and 22 s (144 k-points) on 4 vCPUs (AMD EPYC).", "r²SCAN single point, 10 runs (spin-polarised): from 7 s (11 atoms, 192 k-points, light settings) to 35 s (22 atoms, 210 k-points) on 16 vCPUs (AMD EPYC), summing to 3.4 min.", "r²SCAN single point with band energies (22 atoms, 210 k-points, bands at 108 k-points, spin-polarised): 72 s on 16 vCPUs (AMD EPYC).", "Together these used 2.5 vCPU-hours."]}}